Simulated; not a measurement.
{"formula": "LaScAu4Al2", "space_group": "R-3m", "property": "orbital make-up of the electronic states", "method": {"name": "r²SCAN, with Löwdin's projections of the states", "program": "our DFT code", "known_error": "In our tests on 61 crystals, our DFT code and VASP agreed within 0.05 eV on a centre and 1 point on a share nine times in ten, but another choice of orbitals often changes a share by 10 to 60% of itself, and typically moves a centre by 0.1 eV, or by 0.3 for an early metal's d and 0.7 for a metal's p."}, "notes": ["Our DFT code projects the states on free atoms' orbitals, made orthogonal by Löwdin's method, and our own script averages over energy, so counts and shares are approximate.", "A shell's centre is the mean energy of the middle 80% of its filled states, over all its element's atoms, and its marks are the means around their 10% and 90% points. Its count includes its share of the bonds, so a formally empty shell has one too.", "Energies are from the Fermi level, and states are counted down to −12 eV, or −17 for La 5d, Sc 3d and Al 3p. A shell may have gaps between its marks, so its centre is a mean and needn't be a level. Weight in a distant band can pull a mark far out, and the centre too.", "Densities of states are of both spins, and are converged to about 5%, except beside narrow peaks and in dips. Those at the Fermi level are averaged over about 0.1 eV, so beside a steep edge they take in its tail.", "The rest of the states lies in shells that aren't named, such as most elements' outer s, or in no orbital, as between the atoms. Most metals' empty p shells aren't projected on, so their neighbours' counts and shares take in part of that weight.", "The d shells of La and Sc are wide enough to take in part of the neighbours' states, so their weight in the filled states and at the Fermi level can be too high.", "The f shell of La is empty in the free atom, so its count is mixed in from other states, and its weight in the filled states and at the Fermi level depends much on the projection.", "These states are calculated without spin–orbit coupling, which would split Au 5d."], "values": {"filled_shells": {"La 5d": {"electrons_per_atom": 2.2, "centre_eV": -2.38, "lower_mark_eV": -6.2, "upper_mark_eV": -0.2}, "La 4f": {"electrons_per_atom": 0.2, "centre_eV": -2.27, "lower_mark_eV": -5.6, "upper_mark_eV": -0.2}, "Sc 3d": {"electrons_per_atom": 1.9, "centre_eV": -2.88, "lower_mark_eV": -6.7, "upper_mark_eV": -0.3}, "Au 5d": {"electrons_per_atom": 9.6, "centre_eV": -5.22, "lower_mark_eV": -6.4, "upper_mark_eV": -3.9}, "Al 3p": {"electrons_per_atom": 2.5, "centre_eV": -3.36, "lower_mark_eV": -6.9, "upper_mark_eV": -0.4}}, "states_at_the_fermi_level_per_eV_per_atom": 0.49, "mean_states_per_eV_per_atom_in_ranges_from_the_fermi_level": {"−1.5 to 0 eV": 0.46, "−0.3 to 0 eV": 0.51, "0 to 0.3 eV": 0.4, "0 to 1.5 eV": 0.45}, "shares_at_the_fermi_level_percent": {"Al 3p": 26, "La 5d": 24, "Sc 3d": 18, "Au 5d": 10, "La 4f": 2, "the rest": 20}, "states_at_the_fermi_level_per_eV_per_atom_of_its_element": {"La 5d": 0.94, "La 4f": 0.09, "Sc 3d": 0.72, "Au 5d": 0.094, "Al 3p": 0.51}}, "structure": {"cell": {"a": 4.526, "c": 27.171}, "sites": [["La", "3a", 0, 0, 0], ["Sc", "3b", 0, 0, 0.5], ["Au", "6c", 0, 0, 0.1244], ["Au", "6c", 0, 0, 0.3979], ["Al", "6c", 0, 0, 0.2358]], "relaxed_in": "r²SCAN", "starting_structure": "a calculated one from the Alexandria database"}, "ground_state": {"method": "r²SCAN", "program": "our DFT code", "energy_above_hull_meV_per_atom": 101, "magnetic_order": "none"}, "notes_on_the_results": {"notes": ["Within 1.5 eV of the Fermi level the density of states, per eV and atom and averaged over about 0.1 eV, is highest (0.64) at +0.65 eV. Within 1.5 eV of the Fermi level it is lowest (0.30) at +0.35 eV."]}, "run_times": {"this_property": ["Our DFT code, r²SCAN single point with density of states (8 atoms, 9×9×9 k-mesh, 17×17×17 k-mesh for the density of states): 37 s on 16 vCPUs (Intel Xeon)."]}}